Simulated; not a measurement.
{"series": "Sharp joins with Cu(001)", "what_changes": "the other conductor, and with it the match of the lattices", "about": "These values are gathered from the members' own records, and the series may have further members that aren't given here. A pair of members is compared in the methods that have both. The methods disagree on it if two put it in opposite orders, each by more than any stated margin, and it's otherwise too close to tell if one is within that margin. Signs are counted likewise. A percentage is null where the mean size is within the margin. Agreement between methods doesn't show that they're right.", "quantities": [{"quantity": "the specific resistance at 300 K, in fΩ m²", "methods_and_checks": [{"for": ["Al-terminated Al3Sc(001)", "Al-terminated CuAl2(001)", "Al-terminated NiAl(001)", "Al-terminated RuAl(001)", "Ir(001)", "Mo(001)", "Ni-terminated NiAl(001)", "Rh(001)", "Ru(10-10)", "Ru-terminated RuAl(001)", "Si-terminated CoSi2(001)", "Si-terminated MoSi2(001)", "W(001)"], "about": "Landauer transmission at zero bias between perfect leads, by plane-wave DFT, with every method on one structure. The value is 1/G − (1/G₁ + 1/G₂)/2, where G₁ and G₂ are the ballistic conductances of the two leads alone. This method missed its lab check. On sharp joins of 27 pairs of elemental metals, the main method differed from the resistances measured in cold, mostly sputtered multilayers by a factor of 1.8 on average, with 16 too high, and several off by over threefold. A magnet counted by a quarter of the sum of its two spins' resistances. Without the 4 pairs that mix most in those samples the mean factor was 1.6. Where two pairs' measurements differ by over 75%, it ordered them rightly 83% of the time. Through a layer of h-BN it was many orders of magnitude under the one measurement, whose transferred sheet may not have been in clean contact. We found no usable measurement for a conducting liner, a residue or a compound's join."}, {"for": ["fcc Co(001)"], "about": "Landauer transmission at zero bias between perfect leads, by plane-wave DFT, with every method on one structure. The value is 1/G − (1/G₁ + 1/G₂)/2, where G₁ and G₂ are the ballistic conductances of the two leads alone. In a magnet each spin's resistance is found alone, and the two are combined in parallel. This method missed its lab check. On sharp joins of 27 pairs of elemental metals, the main method differed from the resistances measured in cold, mostly sputtered multilayers by a factor of 1.8 on average, with 16 too high, and several off by over threefold. A magnet counted by a quarter of the sum of its two spins' resistances. Without the 4 pairs that mix most in those samples the mean factor was 1.6. Where two pairs' measurements differ by over 75%, it ordered them rightly 83% of the time. Through a layer of h-BN it was many orders of magnitude under the one measurement, whose transferred sheet may not have been in clean contact. We found no usable measurement for a conducting liner, a residue or a compound's join."}], "members": [{"member": "Al-terminated Al3Sc(001)", "note": "13:5 cells of Cu:Al3Sc, with their closest rows 15° apart and strains of up to 0.1%. Other forms, in r²SCAN: 1.54 (0.01 J/m² higher).", "r²SCAN": 1.73, "PBEsol": 1.69, "LAK": 1.76}, {"member": "Al-terminated CuAl2(001)", "note": "29:5 cells of Cu:CuAl2, with their closest rows 3° apart and strains of up to 0.7%. Other forms, in r²SCAN: 1.09 (0.02 J/m² higher).", "r²SCAN": 0.969, "PBEsol": 0.936, "LAK": 1.0}, {"member": "Al-terminated NiAl(001)", "note": "5:4 cells of Cu:NiAl, with their closest rows 27° apart and strains of up to 0.7%.", "r²SCAN": 0.616, "PBEsol": 0.586, "LAK": 0.64}, {"member": "Al-terminated RuAl(001)", "note": "13:10 cells of Cu:RuAl, with their closest rows 15° apart and strains of up to 1.7%. Other forms, in r²SCAN: 1.15 (0.02 J/m² higher).", "r²SCAN": 1.07, "PBEsol": 1.06, "LAK": 1.1}, {"member": "Ir(001)", "note": "10:9 cells of Cu:Ir, with their closest rows 18° apart and strains of up to 1.0%. Other forms, in r²SCAN: 0.879 (0.01 J/m² higher).", "r²SCAN": 0.837, "PBEsol": 0.841, "LAK": 0.862, "PBEsol+SOC": 0.88}, {"member": "Mo(001)", "note": "8:5 cells of Cu:Mo, with their closest rows 18° apart and strains of up to 0.8%. Other forms, in r²SCAN: 0.815 (0.03 J/m² higher).", "r²SCAN": 1.03, "PBEsol": 1.01, "LAK": 1.06}, {"member": "Ni-terminated NiAl(001)", "note": "5:4 cells of Cu:NiAl, with their closest rows 27° apart and strains of up to 0.7%. Other forms, in r²SCAN: 0.626 (0.03 J/m² higher).", "r²SCAN": 0.694, "PBEsol": 0.684, "LAK": 0.707}, {"member": "Rh(001)", "note": "10:9 cells of Cu:Rh, with their closest rows 18° apart and strains of up to 0.4%. Other forms, in r²SCAN: 0.59 (0.01 J/m² higher).", "r²SCAN": 0.555, "PBEsol": 0.584, "LAK": 0.529}, {"member": "Ru(10-10)", "note": "11:6 cells of Cu:Ru, with their closest rows 18° apart and strains of up to 1.8%.", "r²SCAN": 0.895, "PBEsol": 0.903, "LAK": 0.89}, {"member": "Ru-terminated RuAl(001)", "note": "13:10 cells of Cu:RuAl, with their closest rows 15° apart and strains of up to 1.7%. The given form has 4 atoms added to the lower Cu's perfect face and 10 atoms added to the upper RuAl's perfect face. That takes diffusion, so a real interface needn't reach it. The upper RuAl is Ru-terminated as cut and when bare, but here its first layer is 5 Al + 5 Ru. r²SCAN's resistance is with spin, and with moments of up to 0.6 μB at or near the join. Without spin the same structure has 1.75 fΩ m² (1% more). PBEsol and LDA lost those moments, which may be an artefact of r²SCAN, so the value without spin is the one to compare across methods. In PBEsol and LDA: some or all of the moments that the run started with faded. The largest moment between the leads is 0.6 μB in r²SCAN, 0.0 μB in PBEsol and 0.0 μB in LDA. Other forms, in r²SCAN: 1.78 (0.01 J/m² higher).", "r²SCAN": 1.73, "PBEsol": 1.69, "LDA": 1.67}, {"member": "Si-terminated CoSi2(001)", "note": "9:4 cells of Cu:CoSi2, with their closest rows 0° apart and strains of up to 0.5%.", "r²SCAN": 1.64, "PBEsol": 1.53, "LAK": 1.72}, {"member": "Si-terminated MoSi2(001)", "note": "8:5 cells of Cu:MoSi2, with their closest rows 18° apart and strains of up to 0.1%. In r²SCAN, PBEsol and LAK: a crystal has few channels. Other forms, in r²SCAN: 48 (0.02 J/m² higher).", "r²SCAN": 37.2, "PBEsol": 35.0, "LAK": 42.2}, {"member": "W(001)", "note": "8:5 cells of Cu:W, with their closest rows 18° apart and strains of up to 0.5%. Other forms, in r²SCAN: 1.48 (0.01 J/m² higher).", "r²SCAN": 1.3, "PBEsol": 1.2, "LAK": 1.52, "PBEsol+SOC": 1.37}, {"member": "fcc Co(001)"}]}, {"quantity": "the work of adhesion (the least, where several interfaces were parted), in J/m²", "methods_and_checks": ["Plane-wave DFT, at 0 K, with the other methods as single points. Works of adhesion missed our lab check, on 12 similar pairs, nearly all with Cu. Clean cells at 0 K differed from the measurements, most of which were made hot, by 99% of their size on average (10 too high)."], "members": [{"member": "Al-terminated Al3Sc(001)", "note": "13:5 cells of Cu:Al3Sc, with their closest rows 15° apart and strains of up to 0.1%.", "r²SCAN": 2.78, "PBEsol": 2.91, "RPBE": 2.19}, {"member": "Al-terminated CuAl2(001)", "note": "29:5 cells of Cu:CuAl2, with their closest rows 3° apart and strains of up to 0.7%.", "r²SCAN": 2.45, "PBEsol": 2.59, "RPBE": 1.88}, {"member": "Al-terminated NiAl(001)", "note": "5:4 cells of Cu:NiAl, with their closest rows 27° apart and strains of up to 0.7%.", "r²SCAN": 2.87, "PBEsol": 3.03, "RPBE": 2.29}, {"member": "Al-terminated RuAl(001)", "note": "13:10 cells of Cu:RuAl, with their closest rows 15° apart and strains of up to 1.7%.", "r²SCAN": 2.3, "PBEsol": 2.51, "RPBE": 1.79}, {"member": "Ir(001)", "note": "10:9 cells of Cu:Ir, with their closest rows 18° apart and strains of up to 1.0%.", "r²SCAN": 3.74, "PBEsol": 3.9, "RPBE": 2.92}, {"member": "Mo(001)", "note": "8:5 cells of Cu:Mo, with their closest rows 18° apart and strains of up to 0.8%.", "r²SCAN": 3.38, "PBEsol": 3.61, "RPBE": 2.67}, {"member": "Ni-terminated NiAl(001)", "note": "5:4 cells of Cu:NiAl, with their closest rows 27° apart and strains of up to 0.7%.", "r²SCAN": 2.96, "PBEsol": 3.11, "RPBE": 2.15}, {"member": "Rh(001)", "note": "10:9 cells of Cu:Rh, with their closest rows 18° apart and strains of up to 0.4%.", "r²SCAN": 3.38, "PBEsol": 3.55, "RPBE": 2.52}, {"member": "Ru(10-10)", "note": "11:6 cells of Cu:Ru, with their closest rows 18° apart and strains of up to 1.8%.", "r²SCAN": 3.38, "PBEsol": 3.66, "RPBE": 2.68}, {"member": "Ru-terminated RuAl(001)", "note": "13:10 cells of Cu:RuAl, with their closest rows 15° apart and strains of up to 1.7%. The given form has 4 atoms added to the lower Cu's perfect face and 10 atoms added to the upper RuAl's perfect face. That takes diffusion, so a real interface needn't reach it. The upper RuAl is Ru-terminated as cut and when bare, but here its first layer is 5 Al + 5 Ru.", "r²SCAN": 3.7, "PBEsol": 4.2, "RPBE": 2.96}, {"member": "Si-terminated CoSi2(001)", "note": "9:4 cells of Cu:CoSi2, with their closest rows 0° apart and strains of up to 0.5%.", "r²SCAN": 2.46, "PBEsol": 2.75, "RPBE": 1.73}, {"member": "Si-terminated MoSi2(001)", "note": "8:5 cells of Cu:MoSi2, with their closest rows 18° apart and strains of up to 0.1%.", "r²SCAN": 2.93, "PBEsol": 3.17, "RPBE": 2.26}, {"member": "W(001)", "note": "8:5 cells of Cu:W, with their closest rows 18° apart and strains of up to 0.5%.", "r²SCAN": 3.66, "PBEsol": 3.82, "RPBE": 2.88}, {"member": "fcc Co(001)"}]}]}